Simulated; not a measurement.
{"formula": "CaZnF5", "space_group": "C2/c", "property": "lattice thermal conductivity", "of": {"temperature_K": 300}, "method": {"name": "harmonic phonons by finite displacements in r²SCAN", "program": "Our DFT code for the forces and phonopy 4.13 for the interpolation, with our own scripts for the force constants and sums", "known_error": "In our tests of r²SCAN, 11 of 136 crystals with a measured structure had an imaginary mode, and in 7 crystals whose lowest mode was at 20i to 73i cm⁻¹, VASP's lay within 9 cm⁻¹ of it."}, "notes": ["The electrons are smeared by 0.15 eV, which weakens any anomaly that comes from the Fermi surface.", "The k-points can move a metal's low modes far: in our tests a denser mesh raised one by half in one metal, and made a large imaginary one real in another.", "The spectrum is that of this magnetic state, and weak moments that the real metal lacks could hide an instability.", "Wavevectors q are in the reciprocal axes of the conventional cell.", "The remaining notes are on the crystal's structure and ground state.", "Without a U, r²SCAN can turn an insulating oxide or halide with moments into a metal.", "r²SCAN can give a metal moments that are too large, or that the real one lacks, and can choose the wrong order."], "caution": "The crystal's structure or ground state is in some doubt; see the notes after the results.", "values": {"conductivity_W_per_m_K": null}, "structure": {"cell": {"a": 8.982, "b": 6.369, "c": 7.718, "beta": 115.49}, "sites": [["Ca", "4e", 0, 0.4502, 0.25], ["Zn", "4a", 0, 0, 0], ["F", "4e", 0, 0.08, 0.25], ["F", "8f", 0.0077, 0.3019, 0.9714], ["F", "8f", 0.2267, 0.0138, 0.6157]], "relaxed_in": "r²SCAN", "starting_structure": "a calculated one from the Alexandria database"}, "ground_state": {"method": "r²SCAN", "program": "our DFT code", "energy_above_hull_meV_per_atom": 67, "magnetic_order": "ferromagnetic", "kind_of_order_is_decided_in_this_method": false}, "notes_on_the_results": {"notes": ["No conductivity was calculated, since the Boltzmann equation needs every phonon to be real.", "There are imaginary modes at 3 of the 6 wavevectors that were calculated. The lowest calculated mode is 38i cm⁻¹ at q = (1/2, 1/2, 0). It has 100% of its kinetic energy on F. F moves furthest. So in r²SCAN the crystal would distort at 0 K, but that functional can invent such a mode in a magnetic metal. In our test it gave a stable ferromagnet (hcp Co) a mode of about 250i cm⁻¹ in two codes, where PBEsol has a real one at 266 cm⁻¹.", "The remaining notes are on the crystal's structure and ground state.", "The magnetic order is undecided, since the lowest states are too close to rank with confidence."]}, "run_times": {"this_property": ["Our DFT code, r²SCAN single point, 205 runs (spin-polarised): from 21 s (14 atoms, 256 k-points) to 2.5 min (28 atoms, 256 k-points) on 16 vCPUs (AMD EPYC), summing to 3.6 h.", "phonopy, phonon spectrum and thermal properties from given force constants (14 atoms): 2 s on 4 vCPUs (Intel Xeon).", "phonopy, phonon density of states from given force constants (14 atoms): 1 s on 4 vCPUs (Intel Xeon).", "Together these used 58 vCPU-hours."]}}